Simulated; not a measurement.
{"formula": "Hf4TaZn3", "space_group": "P4/mmm", "property": "plasma frequency and Fermi velocity", "method": {"name": "r²SCAN", "program": "The DFT code and BoltzTraP2 26.3.1", "known_error": "In our tests on 28 metals, its plasma frequencies missed the measured ones by 13% in the median and were mostly too high, most of all in the magnets Fe and FeSn, at 1.7 and 2.6 times the measured."}, "notes": ["BoltzTraP2 interpolated the bands from 480 irreducible k-points. The sums over the Fermi surface are at 300 K, without spin–orbit coupling. The plasma frequency is Drude's, unscreened. All electrons are taken to have one mean free path λ, which isn't calculated. Correlations that make electrons heavier are left out.", "These are the figures of the magnetic order that is given, and can change much with that order."], "caution": "The crystal's structure or ground state is in some doubt; see the notes after the results.", "structure": {"cell": {"a": 3.278, "c": 13.692}, "sites": [["Hf", "2g", 0, 0, 0.134], ["Hf", "2g", 0, 0, 0.3789], ["Ta", "1c", 0.5, 0.5, 0], ["Zn", "1d", 0.5, 0.5, 0.5], ["Zn", "2h", 0.5, 0.5, 0.2583]], "relaxed_in": "r²SCAN", "starting_structure": "a calculated one from the Alexandria database"}, "values": {"plasma_frequency_eV": 3.27, "rms_fermi_velocity_1e5_m_per_s": 3.39, "resistivity_times_mean_free_path_1e-16_ohm_m2": 17.3, "lowest_plasma_frequency_eV": 1.24, "highest_plasma_frequency_eV": 3.91, "resistivity_times_mean_free_path_along_best_axis_1e-16_ohm_m2": 12.3, "resistivity_times_mean_free_path_along_worst_axis_1e-16_ohm_m2": 93.1}, "ground_state": {"method": "r²SCAN", "program": "dft", "energy_above_hull_meV_per_atom": 47, "magnetic_order": "antiferromagnetic"}, "notes_on_the_results": {"notes": ["The plasma frequency is 3.91 eV in the ab plane and 1.24 along c, with a root mean square of 3.27. On their own k-mesh, these sums have 0.66 states per eV and atom at the Fermi level.", "The resistivity times λ is 12.3 × 10⁻¹⁶ Ω m² in the ab plane and 93.1 along c, with a harmonic mean of 17.3.", "The remaining notes are on the crystal's structure and ground state.", "Only some starts reach its moments, and DFT often gives such a metal moments that the real one lacks, so this one's may not be real."]}, "run_times": {"this_property": ["r²SCAN single point with band energies, 7 runs (16 atoms, 324 k-points, spin-polarised): from 39 s (bands at 40 k-points) to 1.9 min (bands at 320 k-points) on 16 vCPUs (AMD EPYC), summing to 9.0 min.", "BoltzTraP2, band interpolation and Boltzmann transport, 4 runs (16 atoms): from 4 s (32 bands, 84 irreducible k-points) to 8 s (32 bands, 480 irreducible k-points) on 4 vCPUs (Intel Xeon), summing to 23 s.", "Together these used 2.4 vCPU-hours."]}}